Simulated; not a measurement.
{"formula": "AgSO3F", "space_group": "P2_1", "property": "spin–orbit splittings at the band edges", "method": {"name": "r²SCAN with spin–orbit coupling", "program": "dft", "known_error": "In our tests on 11 semiconductors with no atom heavier than tellurium, r²SCAN's split-off energies were typically 5% under the measured ones (in Carrier and Wei, arXiv:cond-mat/0403409), while its gaps are usually too narrow, and its spin splittings have had only one test against measurement (Sakano et al., arXiv:1205.3005)."}, "notes": ["The bands, and so the gap, were made self-consistent with spin–orbit coupling, with no atom moved.", "Coordinates of k are in the reciprocal axes of the conventional cell.", "The remaining notes are on the crystal's structure and ground state.", "r²SCAN puts Cu's and Ag's filled d levels too high, so such a compound's gap is typically 0.8 to 1.5 eV too narrow, and can close."], "values": {"r²SCAN_gap_without_the_coupling_eV": 2.94, "r²SCAN_gap_with_the_coupling_eV": 2.9, "valence_top_at": "near k = (0.38, 0, 0.25)", "conduction_bottom_at": "Γ", "valence_spin_splitting_meV": 1, "conduction_spin_splitting_meV": 0, "conduction_spin_splitting_coefficient_α_eV_Å": "under 0.05"}, "structure": {"cell": {"a": 5.402, "b": 8.205, "c": 7.57, "beta": 94.94}, "sites": [["Ag", "2a", 0.2074, 0, 0.1942], ["Ag", "2a", 0.2076, 0.5253, 0.2227], ["S", "2a", 0.2742, 0.2844, 0.6511], ["S", "2a", 0.3231, 0.7619, 0.8228], ["O", "2a", 0.0593, 0.2676, 0.7523], ["O", "2a", 0.2156, 0.6151, 0.8896], ["O", "2a", 0.2201, 0.9144, 0.8791], ["O", "2a", 0.2632, 0.4164, 0.5261], ["O", "2a", 0.4067, 0.2599, 0.1705], ["O", "2a", 0.488, 0.7646, 0.2457], ["F", "2a", 0.2396, 0.7582, 0.6177], ["F", "2a", 0.2587, 0.1233, 0.5315]], "relaxed_in": "r²SCAN", "starting_structure": "a calculated one from the Materials Project"}, "ground_state": {"method": "r²SCAN", "program": "dft", "energy_above_hull_meV_per_atom": 0, "magnetic_order": "none"}, "notes_on_the_results": {"notes": ["Without the coupling, neither edge is a threefold level that lies clear of the other bands, so no split-off energy is given.", "Spins at the valence edge: the band's two branches lie 1.5 meV apart. The edge is a valley away from the k-points at which time reversal makes them meet, so it has no linear coefficient.", "Spins at the conduction edge: the band's two branches lie within 1 meV of each other. Near Γ they have no splitting that is linear in k, or one with a coefficient under 0.05 eV Å."]}, "run_times": {"this_property": ["r²SCAN+SOC single point with band energies (24 atoms, 36 k-points, with a search for the band edges over many further k-points): 2.0 min on 16 vCPUs (AMD EPYC)."]}}